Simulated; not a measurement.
{"series": "The ions of ZnH₂₋ₙ(iPr)ₙ, in the gas", "what_changes": "the number of H ligands that iPr replaces, n", "about": "These values are gathered from the members' own records, and the series may have further members that aren't given here. A pair of members is compared in the methods that have both. The methods disagree on it if two put it in opposite orders, each by more than any stated margin, and it's otherwise too close to tell if one is within that margin. Signs are counted likewise. A percentage is null where the mean size is within the margin. Agreement between methods doesn't show that they're right.", "quantities": [{"quantity": "the vertical ionisation energy, in eV", "methods_and_checks": ["Single points in PySCF, in a triple-zeta basis with diffuse functions (quadruple zeta for CCSD(T)), on ωB97X-D3(BJ) structures, with a shared spin–orbit shift and, unless the value is vertical, zero-point energy. A member may never have been made. The check that follows covers only the members that are marked as within it. On 58 measured vertical ionisation energies of main-group molecules (all closed-shell, and mostly halides, hydrides and organics), ωB97M-V is off by a mean of 0.14 eV (1.3%), which passes the limit of 3% that was set beforehand, as do its trends."], "members": [{"member": "ZnH2", "ωB97M-V": 10.88, "PBE0-D3(BJ)": 10.65, "r²SCAN-D4": 10.68, "B2GP-PLYP-D3(BJ)": 10.71, "CCSD(T)": 10.8}, {"member": "ZnH(iPr)", "ωB97M-V": 8.98, "PBE0-D3(BJ)": 8.79, "r²SCAN-D4": 8.7, "B2GP-PLYP-D3(BJ)": 8.95, "CCSD(T)": 9.04}, {"member": "Zn(iPr)2", "note": "It's within the check.", "ωB97M-V": 8.18, "PBE0-D3(BJ)": 7.88, "r²SCAN-D4": 7.74, "B2GP-PLYP-D3(BJ)": 8.07, "CCSD(T)": 8.2}], "agreement": {"margin": 0.05, "all methods": {"on_each_member's_sign": {"agree": 3, "disagree": 0}, "on_each_pair's_order": {"agree": 3, "disagree": 0}}, "PBE0-D3(BJ) against ωB97M-V": {"on_each_member's_sign": {"agree": 3, "disagree": 0}, "on_each_pair's_order": {"agree": 3, "disagree": 0}, "mean_difference": -0.24, "mean_absolute_difference_as_percent_of_the_mean_size": 2.6, "mean_absolute_difference_in_changes_between_members_as_percent_of_their_mean_size": 4.1}, "r²SCAN-D4 against ωB97M-V": {"on_each_member's_sign": {"agree": 3, "disagree": 0}, "on_each_pair's_order": {"agree": 3, "disagree": 0}, "mean_difference": -0.307, "mean_absolute_difference_as_percent_of_the_mean_size": 3.3, "mean_absolute_difference_in_changes_between_members_as_percent_of_their_mean_size": 8.9}, "B2GP-PLYP-D3(BJ) against ωB97M-V": {"on_each_member's_sign": {"agree": 3, "disagree": 0}, "on_each_pair's_order": {"agree": 3, "disagree": 0}, "mean_difference": -0.103, "mean_absolute_difference_as_percent_of_the_mean_size": 1.1, "mean_absolute_difference_in_changes_between_members_as_percent_of_their_mean_size": 5.2}, "CCSD(T) against ωB97M-V": {"on_each_member's_sign": {"agree": 3, "disagree": 0}, "on_each_pair's_order": {"agree": 3, "disagree": 0}, "mean_difference": 0.0, "mean_absolute_difference_as_percent_of_the_mean_size": 0.6, "mean_absolute_difference_in_changes_between_members_as_percent_of_their_mean_size": 5.2}}}, {"quantity": "the adiabatic ionisation energy, in eV", "methods_and_checks": ["Single points in PySCF, in a triple-zeta basis with diffuse functions (quadruple zeta for CCSD(T)), on ωB97X-D3(BJ) structures, with a shared spin–orbit shift and, unless the value is vertical, zero-point energy. A member may never have been made. Each ion has the lowest form that any start reached. Other isomers weren't searched for, and may lie lower. The check that follows covers only the members that are marked as within it. On 34 measured adiabatic ionisation energies of main-group molecules (mostly small hydrides, halides and alkyls, and none of Ga, In, Sn or Zn), ωB97M-V is off by a mean of 0.16 eV (1.6%), which passes the limit of 3% that was set beforehand, as do its trends."], "members": [{"member": "ZnH2", "ωB97M-V": 10.63, "PBE0-D3(BJ)": 10.42, "r²SCAN-D4": 10.46, "B2GP-PLYP-D3(BJ)": 10.5, "CCSD(T)": 10.62}, {"member": "ZnH(iPr)", "ωB97M-V": 8.3, "PBE0-D3(BJ)": 8.16, "r²SCAN-D4": 8.1, "B2GP-PLYP-D3(BJ)": 8.31, "CCSD(T)": 8.42}, {"member": "Zn(iPr)2", "ωB97M-V": 7.67, "PBE0-D3(BJ)": 7.37, "r²SCAN-D4": 7.26, "B2GP-PLYP-D3(BJ)": 7.57, "CCSD(T)": 7.72}], "agreement": {"margin": 0.05, "all methods": {"on_each_member's_sign": {"agree": 3, "disagree": 0}, "on_each_pair's_order": {"agree": 3, "disagree": 0}}, "PBE0-D3(BJ) against ωB97M-V": {"on_each_member's_sign": {"agree": 3, "disagree": 0}, "on_each_pair's_order": {"agree": 3, "disagree": 0}, "mean_difference": -0.217, "mean_absolute_difference_as_percent_of_the_mean_size": 2.4, "mean_absolute_difference_in_changes_between_members_as_percent_of_their_mean_size": 5.4}, "r²SCAN-D4 against ωB97M-V": {"on_each_member's_sign": {"agree": 3, "disagree": 0}, "on_each_pair's_order": {"agree": 3, "disagree": 0}, "mean_difference": -0.26, "mean_absolute_difference_as_percent_of_the_mean_size": 2.9, "mean_absolute_difference_in_changes_between_members_as_percent_of_their_mean_size": 8.1}, "B2GP-PLYP-D3(BJ) against ωB97M-V": {"on_each_member's_sign": {"agree": 3, "disagree": 0}, "on_each_pair's_order": {"agree": 3, "disagree": 0}, "mean_difference": -0.0733, "mean_absolute_difference_as_percent_of_the_mean_size": 0.9, "mean_absolute_difference_in_changes_between_members_as_percent_of_their_mean_size": 4.7}, "CCSD(T) against ωB97M-V": {"on_each_member's_sign": {"agree": 3, "disagree": 0}, "on_each_pair's_order": {"agree": 3, "disagree": 0}, "mean_difference": 0.0533, "mean_absolute_difference_as_percent_of_the_mean_size": 0.7, "mean_absolute_difference_in_changes_between_members_as_percent_of_their_mean_size": 4.4}}}, {"quantity": "the peak of the total cross section for ionisation by electrons, in Å²", "methods_and_checks": ["The binary-encounter-Bethe (BEB) model, on PySCF's Hartree–Fock orbitals with its threshold moved to DFT's ionisation energy, or on G₀W₀'s levels from ωB97X-D3(BJ). Both have core potentials beyond Ne. On 13 measured peak cross sections of main-group molecules (etchants, CO2 and halides of Si, Ga, Ge and Sn), BEB on Hartree–Fock's levels is off by a mean of 1.54 Å² (20.6%), and it misses the limits that were set beforehand (20% in values, 50% in their differences, and 85% of those with the right sign). On those 13, BEB on G₀W₀'s levels is off by 22.7%, and misses the limits too. On 7 more (alcohols, oxides of nitrogen and C2H2), which are too few to judge, the two are off by 12.5% and 20.6%, or 16.1% and 19.5% with a rough value for SiMe4."], "members": [{"member": "ZnH2", "BEB on Hartree–Fock's levels": 3.86, "BEB on G₀W₀'s levels": 4.09}, {"member": "ZnH(iPr)", "BEB on Hartree–Fock's levels": 11.5, "BEB on G₀W₀'s levels": 12.5}, {"member": "Zn(iPr)2", "BEB on Hartree–Fock's levels": 19.4, "BEB on G₀W₀'s levels": 21.3}], "agreement": {"BEB on G₀W₀'s levels against BEB on Hartree–Fock's levels": {"on_each_member's_sign": {"agree": 3, "disagree": 0}, "on_each_pair's_order": {"agree": 3, "disagree": 0}, "mean_difference": 1.04, "mean_absolute_difference_as_percent_of_the_mean_size": 9.0, "mean_absolute_difference_in_changes_between_members_as_percent_of_their_mean_size": 10.7}}}, {"quantity": "the mean static electronic polarisability, in Å³", "methods_and_checks": ["ωB97M-V without its VV10 term, in PySCF, with all electrons in x2c-TZVPPall and diffuse functions. The polarisability is the electronic part alone, from the dipole in small static fields. The check that follows covers only the members that are marked as within it. On 16 measured polarisabilities (of hydrides, halides, three metallocenes and OsO4), ωB97M-V is off by a mean of 0.31 Å³ (3.6%), which passes the limit of 6% that was set beforehand, as do its trends."], "members": [{"member": "ZnH2", "ωB97M-V": 4.28}, {"member": "ZnH(iPr)", "ωB97M-V": 9.8}, {"member": "Zn(iPr)2", "ωB97M-V": 15.5}]}]}